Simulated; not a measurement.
{"film": "organosilicate glass (SiCOH) with one methyl group to each Si", "guest": "W", "charge": "0", "method": "Plane-wave PAW DFT in our DFT code, at Γ, in fixed periodic cells with one added atom of the guest. Many starts were proposed by a learned potential, and r²SCAN found every structure here, with a cutoff of 330 eV, coarse grids and a held total spin. Energies are single points at those structures, with a free spin and the program's search for lower electronic states, in r²SCAN, r²SCAN+rVV10 and PBEsol at 570 eV, and in HSE06 and DD-PBE0 at 510 eV. (The cutoffs are smooth, and the program's warnings quote their upper ends, 10% higher.) Another method may prefer another site, spin or path than r²SCAN's. DD-PBE0 is PBE0 with 1/ε∞ of exact exchange, here 0.47. A full shell with a wide gap was tested for a magnetic state only in r²SCAN. There is no spin–orbit coupling, and no thermal or zero-point term. A cell's highest filled and lowest empty Kohn–Sham levels are given where they lie at the guest, shifted for its images, which can put them outside the gap.", "cells": "The film is modelled by 5 periodic cells, with no surface, which were chosen from 12 for a low energy and a wide gap. Each was built from chosen groups, with no dangling bond, by Wooten, Winer and Weaire's bond switching on our own rough springs, at a chosen 1.3 g/cm³, so its chemistry is assumed, and a deposited film has more defects. The learned potential PET-MAD-S 1.6 then relaxed each, with or without a brief anneal, and kept whichever of 70 or more local disturbances lowered it, and r²SCAN+rVV10 relaxed it to zero stress. This record uses 3 of them.", "check_against_measurements": "This film and charge haven't been checked. In the method's main check, which it missed, singly charged ions' barriers in SiO₂ and As₂Se₃ were about a quarter too low. Six looser comparisons were from 56% too low to 31% too high, and four disputed or doubtful measurements were missed by factors of 2 to 9.", "known_errors": "Cells' barriers scatter by a median 21% of their mean. A missed chain leaves a barrier too high, and a missed site too low. Searched twice as hard from another seed, 11 barriers under 2.8 eV moved by a mean of 7% (37% at worst). Higher ones are usually too high: 11 moved by a mean of 12% (39% at worst), mostly downwards. The RPA, at r²SCAN's structures, differed from 113 full shells' barriers by a mean of 4%, and VASP's r²SCAN from 14 barriers by 1%. In cells four times as large, 9 barriers at charge +1 moved by a mean of 1.4%, and 3 other saddles weren't found again. Real films have rarer and deeper traps, and other defects, than a few small cells do.", "film_alone": {"atoms_in_a_cell": {"Si": 22, "C": 22, "O": 33, "H": 66}, "density_g_per_cm3": 1.5, "r²SCAN_permittivity_at_Γ_as_a_median_of_three_cells": {"static": 3.07, "optical": 2.14}, "gap_at_Γ_eV": {"r²SCAN": 6.06, "r²SCAN+rVV10": 5.91, "PBEsol": 5.47, "HSE06": 6.88, "DD-PBE0": 9.55}}, "definitions": "A cell's barrier is the highest top on the lowest chain of hops found that takes the guest from its lowest site to a site at least 10 Å away, and counts from the lowest site. The search, in r²SCAN, pulled the guest from the low sites in many directions, ran elastic bands between some of them, converged the saddles that mattered, and relaxed to both sides of each. The other methods were run only at the first site and r²SCAN's one or two highest tops, so they can miss their own highest. It's that atom's own barrier, with no field and no other defect. The charge is the whole cell's, and the barrier has no correction for its images. The film's strain energy is that of its atoms as they stand, with the guest taken away, over the untouched film. Its lasting change compares the last site with the first, each emptied and relaxed. Two of the film's atoms count as bonded up to 0.33 Å over their covalent radii's sum, unless both are Si, Ge, B or P and they share two or more N, O or C neighbours. A bond is listed as broken or made only if their distance also changes by over 0.5 Å, and a metal's contacts with metals, Si or Ge aren't listed.", "this_charge's_mean_energy_over_the_stablest_at_mid-gap_eV": {"r²SCAN": 0.0, "HSE06": 0.0}, "mean_barrier_eV": {"r²SCAN": 4.52, "r²SCAN+rVV10": 4.46, "PBEsol": 4.13, "HSE06": 4.61, "DD-PBE0": 4.79}, "methods_spread_percent_of_r²SCAN's": 15, "methods_agree_on_the_cells'_order": false, "rates": {"about": "log₁₀ of the rate a second of such a move, from each method's mean barrier, with an assumed prefactor of 10¹³ a second, no field, and the film and the charge unchanged. An error of 0.2 eV is 1.5 powers of ten at 400 °C.", "100 °C": {"r²SCAN": -48.0, "r²SCAN+rVV10": -47.2, "PBEsol": -42.8, "HSE06": -49.3, "DD-PBE0": -51.7, "r²SCAN's_slowest_and_fastest_cells": [-53.8, -38.2]}, "400 °C": {"r²SCAN": -20.8, "r²SCAN+rVV10": -20.4, "PBEsol": -17.9, "HSE06": -21.5, "DD-PBE0": -22.9, "r²SCAN's_slowest_and_fastest_cells": [-24.0, -15.4]}}, "by_cell": {"cell 1": {"search": "326 pulls (102 of them drawing together atoms of the film that had lost a bond) and 7 bands met 263 sites and 6 converged saddles, in 23,683 force calls, of which the last 8,378 gained little or nothing.", "barrier_eV": {"r²SCAN": 4.94, "r²SCAN+rVV10": 4.88, "PBEsol": 4.3, "HSE06": 5.09, "DD-PBE0": 5.5}, "r²SCAN": {"lowest_site": {"film's_bonds_changed": {"broken": {"C–H": 3}}, "neighbours_Å": "H 1.67, H 1.70, H 1.71, C 1.75, O 2.27, O 2.31", "guest's_Bader_charge_e": 1.69, "cell's_moment_μB": 0, "highest_filled_level": {"over_the_film's_valence_edge_eV": 1.52, "share_on_the_guest": 0.25}, "lowest_empty_level": {"over_the_film's_valence_edge_eV": 5.96, "share_on_the_guest": 0.21}, "film's_strain_energy_eV": 13.01, "atoms_within_3.6_Å_of_the_guest_xyz": "H -1.44 -0.85 0.10; H -1.27 0.76 0.84; H 0.00 -1.63 -0.52; C -0.35 0.69 -1.57; O 2.21 -0.50 0.23; O 1.24 1.48 1.27; Si 2.59 0.53 1.48; H 1.47 -1.44 -2.49; H 2.24 1.20 -2.38; Si 2.95 -1.76 -0.59; Si 1.08 3.15 1.18; Si -0.79 1.09 -3.27; H -3.17 -1.02 1.22"}, "highest_top": {"distance_from_the_lowest_site_Å": 9.0, "film's_bonds_changed_since_then": "none", "neighbours_Å": "H 1.67, H 1.69, H 1.71, C 1.81, O 2.27, O 2.36", "guest's_Bader_charge_e": 1.65, "cell's_moment_μB": 0, "highest_filled_level": {"over_the_film's_valence_edge_eV": 1.92, "share_on_the_guest": 0.28}, "film's_strain_energy_eV": 17.54, "atoms_within_3.6_Å_of_the_guest_xyz": "H -1.63 0.33 -0.16; H -0.56 1.50 0.55; H -0.89 -1.03 -1.03; C -0.24 -0.84 1.58; O 1.79 -1.02 -0.97; O 2.10 0.98 0.43; Si 2.98 -0.37 0.02; H -2.26 1.83 -1.10; H -2.97 -0.73 0.96; H -1.87 -2.73 -0.19; Si 1.55 -1.79 -2.45; H 0.05 3.42 -0.45; Si 2.34 2.56 -0.11; H -0.11 -3.27 -1.43"}, "hops": [{"top_eV": 4.94, "top_is": "the highest point of a pull or a band, as no saddle converged", "neighbours_at_the_top_Å": "H 1.67, H 1.69, H 1.71, C 1.81, O 2.27, O 2.36", "next_site_eV": 1.06, "neighbours_there_Å": "H 1.66, H 1.67, H 1.68, C 1.86, H 1.98, C 2.19, O 2.34", "guest_moves_Å": 8.7, "film's_largest_move_Å": 7.9, "lesser_sites_passed": 12}, {"top_eV": 3.97, "top_is": "the highest point of a pull or a band, as no saddle converged", "neighbours_at_the_top_Å": "H 1.66, H 1.93, C 2.08, O 2.11, H 2.44", "next_site_eV": 2.13, "neighbours_there_Å": "H 1.66, H 1.69, C 2.11, C 2.12, O 2.16, O 2.69", "guest_moves_Å": 1.6, "film's_largest_move_Å": 2.6, "lesser_sites_passed": 3}, {"top_eV": 3.87, "top_is": "the highest point of a pull or a band, as no saddle converged", "neighbours_at_the_top_Å": "H 1.68, C 2.07, O 2.11, H 2.18, H 2.46, O 2.72", "next_site_eV": 1.72, "neighbours_there_Å": "H 1.66, H 1.66, C 2.09, O 2.12, C 2.16", "guest_moves_Å": 0.6, "film's_largest_move_Å": 3.3, "lesser_sites_passed": 1}, {"top_eV": 3.59, "top_is": "the highest point of a pull or a band, as no saddle converged", "neighbours_at_the_top_Å": "H 1.67, H 2.03, C 2.10, O 2.13", "next_site_eV": 1.2, "neighbours_there_Å": "H 1.68, O 1.82, C 2.00, Si 2.46", "guest_moves_Å": 0.8, "film's_largest_move_Å": 2.1, "lesser_sites_passed": 1}, {"top_eV": 3.48, "neighbours_at_the_top_Å": "H 1.68, C 2.01, H 2.04, O 2.26", "next_site_eV": 0.74, "neighbours_there_Å": "H 1.68, H 1.69, H 1.70, C 1.97, C 2.17, C 2.19", "guest_moves_Å": 3.6, "film's_largest_move_Å": 3.3, "lesser_sites_passed": 3}, {"top_eV": 4.25, "top_is": "the highest point of a pull or a band, as no saddle converged", "neighbours_at_the_top_Å": "H 1.65, H 1.66, H 1.69, C 2.06, C 2.15, H 2.19, H 2.40, O 2.87", "next_site_eV": 1.86, "neighbours_there_Å": "H 1.67, H 1.69, C 2.08, H 2.13, C 2.23, O 2.25, H 2.40", "guest_moves_Å": 3.0, "film's_largest_move_Å": 2.2, "lesser_sites_passed": 3}], "film's_bonds_changed_at_the_end": {"broken": {"C–H": 3}, "made": {"C–H": 4}}, "lasting_change_in_the_film_eV": 0.28}}, "cell 2": {"search": "889 pulls (361 of them drawing together atoms of the film that had lost a bond) and 29 bands met 599 sites and 24 converged saddles, in 57,651 force calls, of which the last 14,806 gained little or nothing.", "barrier_eV": {"r²SCAN": 3.79, "r²SCAN+rVV10": 3.72, "PBEsol": 3.27, "HSE06": 3.88, "DD-PBE0": 4.0}, "r²SCAN": {"lowest_site": {"film's_bonds_changed": {"broken": {"C–H": 3}}, "neighbours_Å": "H 1.67, H 1.68, H 1.70, C 1.85, C 2.18, O 2.36", "guest's_Bader_charge_e": 1.83, "cell's_moment_μB": 0, "highest_filled_level": {"over_the_film's_valence_edge_eV": 0.93, "share_on_the_guest": 0.22}, "lowest_empty_level": {"over_the_film's_valence_edge_eV": 5.15, "share_on_the_guest": 0.43}, "film's_strain_energy_eV": 12.95, "atoms_within_3.6_Å_of_the_guest_xyz": "H 0.44 -0.05 1.61; H -1.13 0.39 1.19; H 1.67 0.03 0.29; C -0.57 -1.76 -0.03; H 0.50 -2.06 0.14; C -1.15 1.62 -0.90; O 0.86 0.50 -2.14; H -2.14 1.22 -1.14; H -0.06 2.20 1.63; H -1.30 2.50 -0.28; Si -0.17 1.81 -2.42; H 1.22 2.93 0.63; C 0.80 2.87 1.63; Si -1.91 -2.98 0.26"}, "highest_top": {"distance_from_the_lowest_site_Å": 5.6, "film's_bonds_changed_since_then": {"broken": {"C–H": 1}, "made": {"C–H": 1}}, "neighbours_Å": "H 1.62, H 1.69, H 1.70, C 1.77, H 2.15, O 2.30, H 2.40, O 2.77", "guest's_Bader_charge_e": 1.51, "cell's_moment_μB": 0, "highest_filled_level": {"over_the_film's_valence_edge_eV": 2.21, "share_on_the_guest": 0.3}, "lowest_empty_level": {"over_the_film's_valence_edge_eV": 5.74, "share_on_the_guest": 0.21}, "film's_strain_energy_eV": 14.23, "atoms_within_3.6_Å_of_the_guest_xyz": "H 1.05 1.04 -0.67; H -0.56 1.01 -1.24; H 1.67 -0.27 -0.19; C 0.09 1.20 1.30; H 0.27 -1.98 0.80; O -2.30 0.03 -0.11; H 1.38 -0.88 1.75; H 1.30 0.28 -2.21; C 1.22 -1.89 1.39; O -1.26 -1.71 -1.78; Si -2.60 -0.78 -1.52; Si -2.72 1.62 0.34; Si -0.97 1.80 2.64; H -1.00 3.30 -0.23; H 0.99 -2.54 2.23; H -1.84 -1.96 2.32; C 1.84 0.90 -2.91"}, "hops": [{"top_eV": 1.79, "neighbours_at_the_top_Å": "H 1.68, H 1.69, C 1.79, H 1.82, O 2.23", "next_site_eV": 0.32, "neighbours_there_Å": "H 1.68, H 1.69, H 1.70, C 1.75, O 2.29, O 2.36", "guest_moves_Å": 1.0, "film's_largest_move_Å": 2.6, "lesser_sites_passed": 1}, {"top_eV": 2.68, "top_is": "the highest point of a pull or a band, as no saddle converged", "neighbours_at_the_top_Å": "H 1.67, H 1.68, H 1.70, C 1.75, H 2.04, H 2.14, H 2.35", "next_site_eV": 1.55, "neighbours_there_Å": "H 1.64, H 1.69, H 1.69, C 1.74, H 2.36, O 2.62", "guest_moves_Å": 1.7, "film's_largest_move_Å": 3.5, "lesser_sites_passed": 1}, {"top_eV": 2.4, "top_is": "the highest point of a pull or a band, as no saddle converged", "neighbours_at_the_top_Å": "H 1.65, H 1.65, H 1.66, C 1.76, H 2.26, H 2.27", "next_site_eV": 1.72, "neighbours_there_Å": "H 1.65, H 1.68, H 1.68, C 1.74, H 2.13, H 2.13, H 2.35", "guest_moves_Å": 1.9, "film's_largest_move_Å": 2.9}, {"top_eV": 3.79, "top_is": "the highest point of a pull or a band, as no saddle converged", "neighbours_at_the_top_Å": "H 1.62, H 1.69, H 1.70, C 1.77, H 2.15, O 2.30, H 2.40, O 2.77", "next_site_eV": 1.97, "neighbours_there_Å": "H 1.66, H 1.70, H 1.70, C 1.76, H 2.20, O 2.26, H 2.36, O 2.57", "guest_moves_Å": 3.1, "film's_largest_move_Å": 5.6, "lesser_sites_passed": 3}, {"top_eV": 3.29, "top_is": "the highest point of a pull or a band, as no saddle converged", "neighbours_at_the_top_Å": "H 1.66, H 1.67, H 1.68, C 1.76, O 2.20, H 2.47, O 2.68", "next_site_eV": 2.65, "neighbours_there_Å": "H 1.66, H 1.67, H 1.68, C 1.76, O 2.25, O 2.29", "guest_moves_Å": 3.3, "film's_largest_move_Å": 4.1, "lesser_sites_passed": 1}, {"top_eV": 3.57, "top_is": "the highest point of a pull or a band, as no saddle converged", "neighbours_at_the_top_Å": "H 1.67, H 1.68, H 1.68, C 1.78, O 2.16, O 2.70", "next_site_eV": 2.99, "neighbours_there_Å": "H 1.66, H 1.68, H 1.70, C 1.75, O 2.23, H 2.23", "guest_moves_Å": 1.4, "film's_largest_move_Å": 2.5}], "film's_bonds_changed_at_the_end": {"broken": {"C–H": 1}, "made": {"C–H": 1}}, "lasting_change_in_the_film_eV": 5.37}}, "cell 3": {"search": "391 pulls (146 of them drawing together atoms of the film that had lost a bond) and 16 bands met 372 sites and 5 converged saddles, in 32,504 force calls, of which the last 3,539 gained little or nothing.", "barrier_eV": {"r²SCAN+rVV10": 4.79, "PBEsol": 4.84, "HSE06": 4.87, "DD-PBE0": 4.87}, "r²SCAN": {"lowest_site": {"film's_bonds_changed": {"broken": {"C–H": 5}, "made": {"C–H": 2}}, "neighbours_Å": "H 1.65, H 1.66, H 1.66, C 2.09, C 2.12, C 2.16, O 2.62", "guest's_Bader_charge_e": 1.82, "cell's_moment_μB": 0, "highest_filled_level": {"over_the_film's_valence_edge_eV": 0.87, "share_on_the_guest": 0.23}, "lowest_empty_level": {"over_the_film's_valence_edge_eV": 5.13, "share_on_the_guest": 0.44}, "film's_strain_energy_eV": 13.33, "atoms_within_3.6_Å_of_the_guest_xyz": "H -1.25 -0.23 -1.06; H -0.53 1.26 -0.93; H 0.30 -0.04 -1.63; C 1.74 -1.10 -0.36; C -1.47 -1.24 0.90; C 0.41 1.87 1.02; H -1.79 -0.51 1.67; H 1.27 -2.05 -0.69; H 1.42 1.99 0.59; O 0.78 -0.26 2.49; H 2.18 -1.30 0.62; H -2.36 -1.48 0.32; H -0.15 2.76 0.78; Si 0.51 1.35 2.76; H -1.40 0.04 -3.10; Si 3.04 -0.77 -1.63; Si -1.13 -2.78 1.88"}, "highest_top": {"distance_from_the_lowest_site_Å": 9.6, "film's_bonds_changed_since_then": {"broken": {"Si–O": 2, "C–H": 1}, "made": {"Si–O": 2, "C–H": 3}}, "neighbours_Å": "H 1.67, H 1.87, C 2.00, Si 2.65, O 2.79", "guest's_Bader_charge_e": 1.0, "cell's_moment_μB": 2.0, "guest's_Hirshfeld_moment_μB": 1.66, "highest_filled_level": {"over_the_film's_valence_edge_eV": 2.6, "share_on_the_guest": 0.59}, "lowest_empty_level": {"over_the_film's_valence_edge_eV": 3.86, "share_on_the_guest": 0.51}, "film's_strain_energy_eV": 8.54, "atoms_within_3.6_Å_of_the_guest_xyz": "H 0.81 -1.12 0.93; H -0.83 -1.66 -0.24; C -0.17 1.31 1.50; H 0.92 1.53 1.41; C -1.09 -1.65 -1.39; Si 1.64 1.12 -1.76; H -0.45 0.97 2.50; O 0.38 0.61 -2.70; O -1.74 2.25 -0.65; Si -0.14 -0.96 -2.86; O 2.70 1.36 -0.40; Si -1.18 2.70 0.84; H -2.16 -1.54 -1.57; H -0.89 -2.73 -1.47; H -0.94 -1.62 2.80; H -2.40 -1.57 1.79; H -3.28 -0.08 -0.95; H 2.60 -1.09 2.09"}, "hops": [{"top_eV": 3.98, "top_is": "the highest point of a pull or a band, as no saddle converged", "neighbours_at_the_top_Å": "H 1.74, H 1.97, C 2.10, O 2.13, Si 2.43", "next_site_eV": 1.05, "neighbours_there_Å": "H 1.73, O 1.86, C 2.07, C 2.14", "guest_moves_Å": 1.9, "film's_largest_move_Å": 4.4, "lesser_sites_passed": 3}, {"top_eV": 4.41, "top_is": "the highest point of a pull or a band, as no saddle converged", "neighbours_at_the_top_Å": "H 1.70, H 1.73, H 1.74, C 1.94, O 2.12, O 2.16, Si 2.31", "next_site_eV": 1.31, "neighbours_there_Å": "H 1.68, O 1.82, C 2.09, O 2.46, Si 2.48", "guest_moves_Å": 2.0, "film's_largest_move_Å": 3.9, "lesser_sites_passed": 6}, {"top_eV": 4.14, "top_is": "the highest point of a pull or a band, as no saddle converged", "neighbours_at_the_top_Å": "H 1.69, O 2.01, C 2.04, Si 2.94", "next_site_eV": 1.07, "neighbours_there_Å": "H 1.68, H 1.70, C 1.76, O 2.39, O 2.46, Si 2.48", "guest_moves_Å": 3.7, "film's_largest_move_Å": 3.2}, {"top_eV": 3.81, "top_is": "the highest point of a pull or a band, as no saddle converged", "neighbours_at_the_top_Å": "O 1.78, O 2.17, Si 2.48", "next_site_eV": 1.27, "neighbours_there_Å": "O 1.82, O 1.83, Si 2.53, Si 2.56", "guest_moves_Å": 2.6, "film's_largest_move_Å": 3.7, "lesser_sites_passed": 3}, {"top_eV": 4.55, "top_is": "the highest point of a pull or a band, as no saddle converged", "neighbours_at_the_top_Å": "O 1.79, H 1.86, Si 2.55, Si 2.56, O 2.62", "next_site_eV": 1.34, "neighbours_there_Å": "H 1.68, O 1.84, C 1.99, Si 2.46, O 2.64", "guest_moves_Å": 1.0, "film's_largest_move_Å": 4.3}, {"top_is": "the highest point of a pull or a band, as no saddle converged", "neighbours_at_the_top_Å": "H 1.67, H 1.87, C 2.00, Si 2.65, O 2.79", "next_site_eV": 2.72, "neighbours_there_Å": "H 1.65, H 1.68, O 1.97, C 2.04, C 2.21, Si 2.55", "guest_moves_Å": 1.2, "film's_largest_move_Å": 3.7}], "film's_bonds_changed_at_the_end": {"broken": {"Si–O": 3, "C–H": 2}, "made": {"Si–O": 2, "C–H": 3}}, "lasting_change_in_the_film_eV": 2.01}}}, "doubts": ["Some of these results are doubtful; see the notes after them."], "notes_on_the_results": {"doubts": ["The highest top in cell 1 is the highest point of a pull or a band, as no saddle converged, so it's rough.", "The highest top in cell 2 is the highest point of a pull or a band, as no saddle converged, so it's rough.", "In cell 2 the guest leaves the film damaged, so a lower way probably exists, which may be a collective one.", "At the highest top in cell 3, the state in r²SCAN, r²SCAN+rVV10, PBEsol, HSE06 and DD-PBE0 has a moment of about 2 μB, but the structure was found with 0.", "The highest top in cell 3 is the highest point of a pull or a band, as no saddle converged, so it's rough.", "In cell 3 the single points put the barrier far from the search's own, so an electronic state probably differs.", "In cell 3 the guest leaves the film damaged, so a lower way probably exists, which may be a collective one."]}, "run_times": ["further relaxations at one charge, in r²SCAN at the searches' cutoff, in our DFT code, 3 runs (144 atoms): 188 to 207 s each on one H100.", "a stretch of the search for hops, in r²SCAN at the searches' cutoff, in our DFT code, 8 runs (144 atoms): 343 to 4,224 s each on one H100.", "searches for saddles and their ends with a learned potential, and not DFT, 6 runs (144 atoms): 1,206 to 1,284 s each on one shared H100.", "single points in r²SCAN, with the search for lower states, in our DFT code, 12 runs (143 to 144 atoms): 54 to 1,376 s each on 8 vCPUs (AMD EPYC 9755).", "single points in r²SCAN, then r²SCAN+rVV10, then PBEsol, with the search for lower states, in our DFT code, 6 runs (144 atoms): 180 to 468 s each on 8 vCPUs (AMD EPYC 9755, Intel Xeon 6975P-C).", "single points in HSE06, then DD-PBE0, with the search for lower states, in our DFT code, 6 runs (144 atoms): 29 to 46 s each on one H100.", "relaxations of the film with the guest taken out, in r²SCAN at the searches' cutoff, in our DFT code, 3 runs (143 atoms): 431 to 676 s each on 4 vCPUs (AMD EPYC 9755)."]}